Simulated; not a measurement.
{"formula": "Sr3Ir2As4", "space_group": "C2/m", "property": "plasma frequency and Fermi velocity", "method": {"name": "r²SCAN", "program": "The DFT code and BoltzTraP2 26.3.1", "known_error": "In our tests on 28 metals, its plasma frequencies missed the measured ones by 13% in the median and were mostly too high, most of all in the magnets Fe and FeSn, at 1.7 and 2.6 times the measured."}, "notes": ["BoltzTraP2 interpolated the bands from 262 irreducible k-points. The sums over the Fermi surface are at 300 K, without spin–orbit coupling. The plasma frequency is Drude's, unscreened. All electrons are taken to have one mean free path λ, which isn't calculated. Correlations that make electrons heavier are left out."], "values": {"plasma_frequency_eV": 2.66, "rms_fermi_velocity_1e5_m_per_s": 4.09, "resistivity_times_mean_free_path_1e-16_ohm_m2": 30.1, "lowest_plasma_frequency_eV": 1.42, "highest_plasma_frequency_eV": 3.5, "resistivity_times_mean_free_path_along_best_axis_1e-16_ohm_m2": 18.2, "resistivity_times_mean_free_path_along_worst_axis_1e-16_ohm_m2": 92.5}, "structure": {"cell": {"a": 12.092, "b": 4.351, "c": 8.888, "beta": 113.95}, "sites": [["Sr", "2a", 0, 0, 0], ["Sr", "4i", 0.3802, 0, 0.2897], ["Ir", "4i", 0.3052, 0, 0.6224], ["As", "4i", 0.1071, 0, 0.3933], ["As", "4i", 0.2996, 0, 0.8977]], "relaxed_in": "r²SCAN", "starting_structure": "a calculated one from the Alexandria database"}, "ground_state": {"method": "r²SCAN", "program": "dft", "energy_above_hull_meV_per_atom": 85, "magnetic_order": "none"}, "notes_on_the_results": {"notes": ["The plasma frequency is 3.50 eV along b, 2.65 at 9° from c and 1.42 at 9° from the normal to the bc plane, with a root mean square of 2.66. On their own k-mesh, these sums have 0.38 states per eV and atom at the Fermi level.", "The resistivity times λ is 18.2 × 10⁻¹⁶ Ω m² along b, 29.6 at 9° from c and 92.5 at 9° from the normal to the bc plane, with a harmonic mean of 30.1."]}, "run_times": {"this_property": ["r²SCAN single point with band energies, 3 runs (9 atoms, 240 k-points): from 14 s (bands at 320 k-points) to 17 s (bands at 119 k-points) on 16 vCPUs (AMD EPYC), summing to 47 s.", "BoltzTraP2, band interpolation and Boltzmann transport, 2 runs (9 atoms, 5 bands): 3 s (119 irreducible k-points) and 3 s (262 irreducible k-points) on 4 vCPUs (AMD EPYC).", "Together these used 13 vCPU-minutes."]}}